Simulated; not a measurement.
{"formula": "Y4NiMn3O12", "space_group": "P-1", "property": "band gap", "method": {"name": "HSE06, without phonons or spin–orbit coupling", "program": "dft", "known_error": "In our tests on 44 magnetic insulators of 3d metals, HSE06 missed the measured gap, mostly an edge of absorption, by 0.7 eV on average, and was usually too wide."}, "notes": ["The least direct gap is taken within one spin.", "HSE06's band edges were sought on its k-mesh, at points where the ground state's bands lie at or near their edges, and where its own levels pointed to a narrower gap. So a place that symmetry doesn't fix is usually taken from those bands, and is only rough.", "HSE06 can hold up moments and open a false gap in a compound that is really a metal, as many with one d electron or a mixed valence are.", "Coordinates of k are in the reciprocal axes of the conventional cell.", "The remaining notes are on the crystal's structure and ground state.", "r²SCAN+U can choose the wrong magnetic order, or give one to a crystal that really has none."], "structure": {"cell": {"a": 5.24, "b": 5.618, "c": 7.535, "alpha": 89.95, "beta": 90.64, "gamma": 90.61}, "sites": [["Y", "2i", 0.0197, 0.4227, 0.2454], ["Y", "2i", 0.4815, 0.9285, 0.2486], ["Ni", "1a", 0, 0, 0], ["Mn", "1b", 0, 0, 0.5], ["Mn", "1e", 0.5, 0.5, 0], ["Mn", "1h", 0.5, 0.5, 0.5], ["O", "2i", 0.1069, 0.966, 0.7441], ["O", "2i", 0.2038, 0.6857, 0.0519], ["O", "2i", 0.2059, 0.6799, 0.4424], ["O", "2i", 0.3037, 0.1874, 0.4464], ["O", "2i", 0.3188, 0.2084, 0.0573], ["O", "2i", 0.3882, 0.4617, 0.7591]], "relaxed_in": "r²SCAN+U (U = 2.4 eV on Ni and 1.7 eV on Mn)", "starting_structure": "a calculated one from the Materials Project"}, "values": {"band_gap_eV": 1.66, "gap_type": "indirect", "valence_top_at": "near k = (−0.36, 0.14, 0.45)", "conduction_bottom_at": "zone-boundary point k = (0.5, −0.5, 0)", "least_direct_gap_eV": 1.83, "least_direct_gap_at": "near k = (−0.31, 0.29, 0.06)", "sizes_of_the_largest_moments_within_atomic_spheres_μB": {"Mn": 3.33, "Ni": 1.68}}, "ground_state": {"method": "r²SCAN+U", "program": "dft", "energy_above_hull_meV_per_atom": 8, "band_gap_eV": 0.46, "magnetic_order": "ferromagnetic"}, "notes_on_the_results": {"notes": ["Both edges belong to the majority spin."]}, "run_times": {"this_property": ["HSE06 single point with band energies (20 atoms, 32 k-points, bands at 3 k-points, spin-polarised): 60 s on 16 vCPUs (AMD EPYC)."]}}